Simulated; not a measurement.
{"material": "amorphous Si₈₃Ta₉Y₈ oxide", "family": "silicate, aluminate and oxynitride glasses", "design": {"Al": 0, "Mg": 0, "Sr": 0, "La": 0, "Y": 8, "Sc": 0, "Ta": 9, "Ti": 0, "nitrogen": 0}, "nominal_atomic_percent": {"Si": 27.62, "Ta": 3.0, "Y": 2.66, "O": 66.72}, "method": "A learned potential (a NEP fitted to r²SCAN) cooled 16 melts of about 401 atoms from 4037 K at 7 K/ps in LAMMPS. Anions were kept from pairing in the melts, and any percentage of N in the name is of the anions. The densities and neighbours are the potential's, at 300 K, over the 16 that stayed amorphous. The mean coordination counts the anions around a cation, which lie within 2.1 Å of Si, 2.6 Å of Ta and 3 Å of Y. The neighbours are counted in the same way. The rest are means over small cells, which the potential quenched faster. r²SCAN in the DFT code relaxed the atoms without spin, in a cell whose volume the potential had set, and HSE06 was run on the result. A gap lies between a cell's highest filled and lowest empty levels at Γ, so tail and defect states count. The formation energy is from the elements' crystals and O₂ and N₂ molecules, with no correction. The quench is many orders of magnitude faster than any real melt's, and the glass has no hydrogen or pores, so a deposited film may be denser or lighter. This composition may crystallise or unmix when it is really melted.", "check_against_measurements": {"summary": "This method's density was compared with 56 measurements on bulk silicate, aluminate and oxynitride glasses, of which 23 were new after the potential's last refit. It was 4% low on average and 11% low at worst, in the only glass with Ta, and a change between two glasses was off by 3.7% (root mean square). Only one glass had Ti, and every one with nitrogen also had Mg, Sr, Sc, Y or La. The number density is the same quantity over the known mean mass, so it has the same errors. No deposited film was compared, and nor was any gap, formation energy or coordination number.", "properties": {"density": {"bar": "met", "least_change_taken_as_resolved": "8%"}, "number density": {"bar": "met", "least_change_taken_as_resolved": "8%"}}}, "density_g_per_cm3": {"mean": 2.841, "standard_error": 0.015}, "atoms_per_nm3": {"mean": 65.263, "standard_error": 0.318}, "mean_coordination": {"mean": 4.251, "standard_error": 0.005}, "formation_energy_ev_per_atom": {"mean": -2.969, "standard_error": 0.01}, "r2scan_gap_ev": {"mean": 4.366, "standard_error": 0.237}, "hse06_gap_ev": {"mean": 5.539, "standard_error": 0.237}, "each_glass_density_g_per_cm3": [2.862, 2.858, 2.83, 2.768, 2.866, 2.846, 2.941, 2.784, 2.872, 2.805, 2.796, 2.96, 2.82, 2.847, 2.872, 2.725], "neighbours": {"Si": {"O": {"number": 4.002, "distance_angstrom": 1.625}}, "Ta": {"O": {"number": 5.094, "distance_angstrom": 1.95}}, "Y": {"O": {"number": 5.888, "distance_angstrom": 2.348}}}, "small_cells": {"asked": 6, "relaxed": 6, "with_hse06": 6, "whose_relaxation_ended_early": 0, "with_crystalline_order": 0}, "run_times": ["a learned potential's quench at 7 K/ps in LAMMPS, 4 melts to a run, 4 runs (400 to 402 atoms): 4,145 to 4,841 s each on 4 vCPUs (AMD EPYC).", "a learned potential's quench of 6 small cells in LAMMPS (78 atoms): 269 s on 4 vCPUs (AMD EPYC).", "r²SCAN relaxation, 6 runs (78 to 81 atoms): 43 to 87 s each on 16 vCPUs (AMD EPYC, Intel Xeon).", "r²SCAN single point, 6 runs (78 to 81 atoms): 6 to 11 s each on 16 vCPUs (AMD EPYC, Intel Xeon).", "HSE06 single point, 6 runs (78 to 81 atoms): 15 to 29 s each on 16 vCPUs (AMD EPYC, Intel Xeon)."]}